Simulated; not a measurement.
{"formula": "Ti4SiP", "space_group": "P4/mcc", "property": "optical response and colour of a metal", "method": {"name": "r²SCAN", "program": "dft", "known_error": "In our tests on 21 metals, its reflectance near 633 nm missed the measured one by 4 percentage points in the median, but by 19 to 28 in copper, TiN and AuAl₂, and in an earlier test by 38 in VN."}, "notes": ["The spectrum is that of independent particles, without local fields or spin–orbit coupling. The free electrons' damping isn't calculated, but taken as 0.1 eV. The transitions between bands are smeared by 0.1 eV, and their lifetimes, which would smooth peaks and dips, are left out.", "A reflectance is a flat surface's at normal incidence, and the colour is that of its mirror reflection in daylight. They and ε are means over polarisations. The film is free-standing and has that mean ε, and the sunlight is AM1.5G. The sphere is far smaller than the wavelength, and a value for a range is a mean over photon energy.", "The lowest plasmon is taken as the first energy at which ε₁ rises through zero with an ε₂ under 2, or under 5 if that zero is sharp. The strongest peak of energy loss can lie far higher. Over 8 eV ε₁ often grazes zero, so the plasmon can be many eV wide, and another zero could have counted. Its energy hasn't been tested against measurement."], "values": {"unscreened_plasma_energy_of_free_electrons_eV": 3.13, "least_unscreened_plasma_energy_over_polarisations_eV": 2.13, "polarisation_of_plasmon_and_onset": "along c", "lowest_plasmon_eV": 18.88, "interband_onset_eV": null, "reflectance_percent": {"450 nm": 51, "550 nm": 53, "633 nm": 54, "650 nm": 55}, "permittivity_at_633_nm": {"ε1": 1.1, "ε2": 22}, "interband_ε2": {"0.5 eV": 62, "0.75 eV": 38, "1 eV": 35, "1.25 eV": 30, "1.5 eV": 28, "2 eV": 22, "3 eV": 13, "5 eV": 9.3}, "colour_CIELAB": {"L*": 78, "a*": 1, "b*": 3, "C*": 3}, "sunlight_absorbed_by_an_opaque_piece_percent": 43, "daylight_through_a_10_nm_film_percent": 23, "width_of_hyperbolic_range_eV": 0.0, "absorption_of_a_small_sphere_in_water_um2_per_um3": {"400 to 700 nm": 15, "700 to 1350 nm": 4.7}, "mean_interband_ε2_from_800_to_2500_nm": 36}, "structure": {"cell": {"a": 6.03, "c": 4.937}, "sites": [["Ti", "8m", 0.1599, 0.3473, 0], ["Si", "2a", 0, 0, 0.25], ["P", "2c", 0.5, 0.5, 0.25]], "relaxed_in": "r²SCAN", "starting_structure": "a calculated one from the Alexandria database"}, "ground_state": {"method": "r²SCAN", "program": "dft", "energy_above_hull_meV_per_atom": 71, "magnetic_order": "none"}, "notes_on_the_results": {"notes": ["The free electrons' plasma energy is 3.13 eV (2.1 across c and 4.5 along c). The plasmon is given for light polarised along c, where the crystal conducts best. That polarisation's ε₁ first rises through zero at 1.95 eV, but with an ε₂ of 17 that is too damped to count as a plasmon. The lowest zero that is sharp, or has little loss, is the plasmon at 18.88 eV.", "Up to 8 eV, the mean ε₂ of the transitions between bands has a local peak of 13 at 4.2 eV. For light polarised along c, the ε₂ of the transitions between bands is already over 1 at 0.3 eV, the lowest energy that is looked at, so no onset is given. A clear window, in which it stays under 1 just above the plasmon, is looked for only where the plasmon lies under 5 eV.", "At 633 nm, depending on the polarisation, it reflects 56% across c and 51% along c, a contrast of 5 points.", "The absorption of a small sphere of it in water has no strong, clear peak between 0.5 and 5 eV, but rises to 47 μm² per μm³ by 5 eV. The sphere's plasmon needs ε₁ near −3.5 and a small ε₂.", "From 0.42 eV to 1.94 eV, ε₁ is negative for one polarisation and positive for another, and that is the widest of several such stretches. But to count as hyperbolic it has to be larger in size than ε₂ in both, and no such range is 0.05 eV wide. Within that stretch it comes nearest at 0.92 eV, where ε is 16 + 35i across c and −22 + 38i along c."]}, "run_times": {"this_property": ["r²SCAN single point with independent-particle optics (12 atoms, 300 k-points, 150-point k-mesh for the optics, 155 bands, k·p interpolation between the k-points): 99 s on 4 vCPUs (Intel Xeon)."]}}